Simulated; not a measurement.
{"film": "amorphous In–Ga–Zn oxide (In:Ga:Zn = 4:1:1)", "defect": "an oxygen vacancy", "method": "Plane-wave PAW DFT in VASP 6.6.1, with the potentials In_d, Ga_d_GW, Zn, O and H, at 450 eV, in a periodic amorphous cell of about 72 metal atoms, made self-consistent at the one k-point (¼, ¼, ¼). Each run begins with a rough one in PBEsol, which in a charged cell gives a BRMIX warning, as it starts from neutral atoms. Every run is a single point at a structure that r²SCAN relaxed in our DFT code, in a cell that a learned potential had quenched. A defect's structure is a minimum from a search about one site. It needn't be the lowest there, nor its charge the stable one. The cell has one defect for about 100 O, and a uniform background cancels any charge. Its O are matched to the perfect film's by the least movement, which also names any vacant site, and a distance from the defect is from the nearest of that site and its H. The O K edge is the absorption of X-rays by one O's 1s electron, in the dipole approximation, as the mean of three polarisations. The cell is made self-consistent, without spin, with a whole 1s electron or half of one taken from that O and from the cell, in the meta-GGA r²SCAN or LAK. With that density held, the empty levels are found at four special k-points. A line's energy is its level, plus the cost in total energy of the whole hole in the same functional, plus one constant for each method, which puts crystalline ZnO's highest peak at 537.6 eV, the median of seven published spectra, which span 1.1 eV. Lines are Gaussians, 1 eV wide at half height, and there are no vibrations or excitations of a second electron. Everything is for 528 to 548 eV. The edge is where the cross-section first reaches 0.25 Mb, the mean energy is weighted by it, and a peak is a maximum that stands out by 3% of the highest. An initial-state shift is the depth of r²SCAN's 1s level with no hole, less the mean in the perfect cell. For that, the levels of the half of the atoms that lie furthest from the defect are aligned with the perfect cell's. The O is the hydroxyl's, or at a vacancy the one within 4 Å whose level the vacancy changes most, up or down. It's compared with the O at the same site of the perfect film. A film's spectrum would be the mean over all its O. The initial-state shifts aren't corrected for the charged defect's periodic images or background. In, Ga and Zn count as bonded to O within 2.65, 2.35 and 2.5 Å, and to H within 2.45, 2.2 and 2.25, and H to O within 1.3.", "film's_making": "The film is modelled by 7 cubic, periodic and stoichiometric cells of 174 atoms, with no surface and no hydrogen of their own. A learned potential cooled each from a melt, at 10 K/ps from 1,900 to 700 K, at no pressure. 1 more of this film's cells was dropped for beginning to crystallise. r²SCAN relaxed the cells to zero pressure, though a cube keeps a shear stress of about 1 GPa, and aged them: it put a vacancy (neutral, and +2) or a proton at each O, or a hydride beside each metal atom, relaxed, undid that and relaxed again, and kept any form that was over 0.04 eV lower with no O–O or metal–metal bond. A wider search can still find lower ones. A sputtered or ALD film isn't made so, and its structure may differ.", "known_errors": "At three sites in r²SCAN with a whole hole, a 3×3×3 mesh in place of the four k-points changed the cross-section by 1% on average, and moved the edge and peaks by at most 0.1 eV, though a faint peak can come or go. No larger cell was tried, and no second code has repeated a spectrum.", "lab_check": "Six measured peaks of crystalline β-Ga₂O₃, In₂O₃ and Mg(OH)₂ were compared with our nearest ones. On the scale that we had fixed beforehand, from the highest peaks of ZnO and MgO, r²SCAN's with a whole hole were 1.0 eV off on average, or 30% of the peaks' spacing, which misses our bar of 15%. That matched different peaks of MgO, so after seeing the spectra we set the scale here on ZnO alone. On it the miss is 0.5 eV (15%) with a whole hole in either functional, which is no fresh test. Half a hole does as well on the oxides, but gives no separate first peak in the hydroxide. The heights weren't checked, and we found no measured spectrum of a film like these or of a defect.", "series": "O K edges: oxygen vacancies in amorphous In–Ga–Zn oxide (In:Ga:Zn = 4:1:1)", "cell": {"name": "cell 3, site 84", "atoms_with_no_defect": "In48 Ga12 Zn12 O102", "side_Å": 13.18, "film's_density_g/cm³": 6.37}, "charge": "+2", "metals_about_the_vacant_site_in_the_perfect_film": "In3Ga", "atoms_within_4_Å_of_the_defect_or_described_below,_by_their_numbers_in_this_cell,_xyz_in_Å": "the vacant site: 0.00 0.00 0.00; In 10: -1.44 0.73 1.46; Ga 58: -1.51 -0.91 -1.39; O 105: -0.01 -1.96 -1.15; O 110: 0.64 0.95 2.06; In 16: 0.22 2.09 -1.20; O 146: -0.94 0.57 -2.27; O 74: -2.62 -0.30 -0.01; In 22: 2.44 0.34 1.02; O 93: 2.00 -1.64 0.82; O 103: 2.17 1.67 -0.55; O 152: -1.35 2.47 0.11; Zn 66: 1.88 -1.99 -1.31; O 80: -0.91 -1.10 2.70; In 46: 0.40 -2.48 1.82; Ga 57: -0.96 -3.63 -1.14; O 139: -2.42 -2.51 -1.87", "about_this_form": ["The film doesn't go back once this defect is undone, so its changes include a lasting rearrangement."], "O": "atom 146", "is": "the most changed O within 4 Å", "neighbours_(and_how_many_O_each_metal_has)": "Ga at 1.81 Å (4 O), In at 2.18 Å (6 O), In at 2.20 Å (5 O)", "from_the_defect_Å": 2.52, "in_the_perfect_film": "Ga at 1.83 Å (5 O), In at 2.09 Å (6 O), In at 2.18 Å (5 O)", "moved_from_there_Å": 0.21, "initial-state_shift_in_r²SCAN_eV": 0.19, "of_which_the_change_from_the_perfect_film_eV": 0.67, "absorption_in_the_perfect_film": {"cross-section_in_Mb_at_every_0.5_eV_from_528_eV": {"r²SCAN, whole hole": "0.00 0.00 0.00 0.00 0.01 0.02 0.07 0.15 0.26 0.43 0.66 0.81 0.83 0.75 0.68 0.68 0.72 0.76 0.81 0.90 0.99 0.98 0.84 0.68 0.62 0.62 0.56 0.44 0.36 0.33 0.33 0.30 0.29 0.30 0.32 0.32 0.32 0.30 0.28 0.27 0.28", "r²SCAN, half a hole": "0.00 0.00 0.00 0.01 0.03 0.06 0.11 0.17 0.26 0.41 0.58 0.73 0.79 0.77 0.72 0.73 0.75 0.76 0.81 1.01 1.22 1.21 1.02 0.88 0.86 0.85 0.77 0.63 0.51 0.47 0.42 0.38 0.38 0.39 0.39 0.39 0.37 0.33 0.31 0.30 0.30", "LAK, whole hole": "0.00 0.00 0.00 0.00 0.01 0.03 0.07 0.15 0.26 0.43 0.65 0.78 0.80 0.75 0.69 0.68 0.69 0.72 0.77 0.87 0.97 0.96 0.83 0.66 0.59 0.60 0.54 0.44 0.36 0.33 0.33 0.30 0.29 0.30 0.31 0.31 0.31 0.29 0.27 0.26 0.27"}, "peaks_in_eV_(and_Mb)": {"r²SCAN, whole hole": "533.8 (0.84), 538.2 (1.01), 545.7 (0.32)", "r²SCAN, half a hole": "534.1 (0.79), 538.2 (1.25)", "LAK, whole hole": "533.8 (0.80), 538.2 (0.99), 545.1 (0.32)"}, "edge_eV": {"r²SCAN, whole hole": 531.97, "r²SCAN, half a hole": 531.95, "LAK, whole hole": 531.96}, "mean_energy_eV": {"r²SCAN, whole hole": 538.47, "r²SCAN, half a hole": 538.81, "LAK, whole hole": 538.46}}, "absorption_with_the_defect": {"cross-section_in_Mb_at_every_0.5_eV_from_528_eV": {"r²SCAN, whole hole": "0.00 0.00 0.00 0.00 0.02 0.07 0.14 0.29 0.51 0.71 0.87 0.87 0.79 0.74 0.68 0.59 0.56 0.57 0.64 0.72 0.78 0.86 0.92 0.78 0.59 0.53 0.52 0.44 0.32 0.27 0.26 0.27 0.28 0.29 0.31 0.33 0.35 0.35 0.32 0.30 0.31", "r²SCAN, half a hole": "0.00 0.00 0.00 0.01 0.04 0.10 0.18 0.30 0.45 0.62 0.77 0.87 0.94 0.91 0.77 0.67 0.62 0.65 0.73 0.83 0.95 1.06 1.10 0.95 0.78 0.77 0.72 0.56 0.42 0.35 0.33 0.34 0.35 0.35 0.36 0.38 0.40 0.37 0.34 0.34 0.35", "LAK, whole hole": "0.00 0.00 0.00 0.00 0.02 0.08 0.15 0.31 0.53 0.71 0.84 0.82 0.73 0.72 0.71 0.61 0.55 0.56 0.63 0.70 0.76 0.84 0.89 0.75 0.56 0.49 0.49 0.44 0.32 0.27 0.26 0.27 0.28 0.28 0.30 0.32 0.34 0.34 0.30 0.28 0.30"}, "peaks_in_eV_(and_Mb)": {"r²SCAN, whole hole": "533.2 (0.89), 538.9 (0.92), 546.3 (0.36)", "r²SCAN, half a hole": "534.2 (0.95), 538.9 (1.11), 546.0 (0.40)", "LAK, whole hole": "533.1 (0.85), 538.9 (0.89), 546.2 (0.34)"}, "edge_eV": {"r²SCAN, whole hole": 531.39, "r²SCAN, half a hole": 531.31, "LAK, whole hole": 531.35}, "mean_energy_eV": {"r²SCAN, whole hole": 538.21, "r²SCAN, half a hole": 538.45, "LAK, whole hole": 538.17}}, "change_from_the_perfect_film_eV": {"edge": {"r²SCAN, whole hole": -0.58, "r²SCAN, half a hole": -0.64, "LAK, whole hole": -0.61}, "mean energy": {"r²SCAN, whole hole": -0.26, "r²SCAN, half a hole": -0.36, "LAK, whole hole": -0.29}}, "run_times": ["r²SCAN ground state, with core levels and field gradients, in VASP, 2 runs (173 to 174 atoms): 561 to 816 s each on 16 vCPUs (AMD EPYC).", "r²SCAN single point with a core hole, and its absorption at that density, in VASP, 2 runs (173 to 174 atoms): 2,522 to 2,950 s each on 16 vCPUs (AMD EPYC).", "r²SCAN single point with half a core hole, and its absorption at that density, in VASP, 2 runs (173 to 174 atoms): 1,600 to 2,161 s each on 16 vCPUs (Intel Xeon).", "LAK single point with a core hole, and its absorption at that density, in VASP, 2 runs (173 to 174 atoms): 1,660 to 2,036 s each on 16 vCPUs (AMD EPYC).", "LAK ground state, with core levels and field gradients, in VASP, 2 runs (173 to 174 atoms): 641 to 916 s each on 16 vCPUs (AMD EPYC, Intel Xeon)."]}